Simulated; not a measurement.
{"formula": "Ti2Al3", "space_group": "P4/m", "property": "plasma frequency and Fermi velocity", "method": {"name": "r²SCAN", "program": "The DFT code and BoltzTraP2 26.3.1", "known_error": "In our tests on 28 metals, its plasma frequencies missed the measured ones by 13% in the median and were mostly too high, most of all in the magnets Fe and FeSn, at 1.7 and 2.6 times the measured."}, "notes": ["BoltzTraP2 interpolated the bands from 496 irreducible k-points. The sums over the Fermi surface are at 300 K, without spin–orbit coupling. The plasma frequency is Drude's, unscreened. All electrons are taken to have one mean free path λ, which isn't calculated. Correlations that make electrons heavier are left out."], "caution": "The crystal's structure or ground state is in some doubt; see the notes after the results.", "structure": {"cell": {"a": 6.291, "c": 4.016}, "sites": [["Ti", "4j", 0.1975, 0.3798, 0], ["Al", "1a", 0, 0, 0], ["Al", "1d", 0.5, 0.5, 0.5], ["Al", "4k", 0.1014, 0.6903, 0.5]], "relaxed_in": "r²SCAN", "starting_structure": "a calculated one, made by putting other elements into a structure from the Materials Project or the Crystallography Open Database and relaxing it with the learned potential PET-OMat"}, "values": {"plasma_frequency_eV": 3.3, "rms_fermi_velocity_1e5_m_per_s": 3.32, "resistivity_times_mean_free_path_1e-16_ohm_m2": 16.0, "lowest_plasma_frequency_eV": 3.06, "highest_plasma_frequency_eV": 3.42, "resistivity_times_mean_free_path_along_best_axis_1e-16_ohm_m2": 15.7, "resistivity_times_mean_free_path_along_worst_axis_1e-16_ohm_m2": 16.1}, "ground_state": {"method": "r²SCAN", "program": "dft", "energy_above_hull_meV_per_atom": 1, "magnetic_order": "none"}, "notes_on_the_results": {"notes": ["The plasma frequency is 3.42 eV in the ab plane and 3.06 along c, with a root mean square of 3.30. On their own k-mesh, these sums have 0.60 states per eV and atom at the Fermi level.", "The resistivity times λ is 16.1 × 10⁻¹⁶ Ω m² in the ab plane and 15.7 along c, with a harmonic mean of 16.0.", "The remaining notes are on the crystal's structure and ground state.", "Learned potentials relaxed some other structures of this formula and put them higher, and DFT didn't calculate them, so one may still be lower."]}, "run_times": {"this_property": ["r²SCAN single point with band energies (10 atoms, 300 k-points, bands at 72 k-points): 10 s on 4 vCPUs (AMD EPYC).", "r²SCAN single point with band energies, 4 runs (10 atoms, 300 k-points): from 6 s (bands at 188 k-points) to 9 s (bands at 496 k-points) on 16 vCPUs (AMD EPYC), summing to 30 s.", "BoltzTraP2, band interpolation and Boltzmann transport, 3 runs (10 atoms, 6 bands): from 3 s (72 irreducible k-points) to 4 s (496 irreducible k-points) on 4 vCPUs (AMD EPYC), summing to 11 s.", "Together these used 9.4 vCPU-minutes."]}}